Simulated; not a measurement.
{"material": "amorphous Hf₆₇Si₁₈Bi₁₅ oxide", "nominal_atomic_percent": {"Bi": 5.13, "Hf": 22.91, "O": 65.81, "Si": 6.15}, "how_its_cells_were_made": "The learned potential PET-MAD-S 1.6 cooled 6 melts of about 101 atoms (starting temperature 4200 to 4500 K) at 93 to 99 K/ps, with its pressure corrected to DFT's, to 45% of their starting temperature, and then to 300 K in a few ps. VASP, in r²SCAN+rVV10 without spin, then relaxed each glass's atoms and volume at 0 K. Springs kept the hot anions from pairing. So fast a quench leaves more disorder than a real glass has, and the composition may really crystallise or unmix.", "cell": "Number 1 of 6. One cell's values scatter about the glass's.", "atoms_in_the_cell": {"Bi": 6, "Hf": 23, "O": 67, "Si": 6}, "structure": {"method": "A learned potential's quench, last relaxed in r²SCAN+rVV10 by our DFT code.", "cubic_cell_side_angstrom": 10.989, "positions_angstrom": {"Bi": [[7.19, 4.65, 9.83], [4.4, 6.6, 8.9], [10.99, 4.42, 1.04], [2.22, 8.31, 4.76], [9.1, 7.79, 1.39], [7.45, 4.83, 6.28]], "Hf": [[10.08, 6.55, 7.89], [10.58, 3.37, 8.86], [5.16, 4.53, 1.71], [4.34, 5.35, 5.19], [10.71, 10.41, 4.07], [6.51, 7.0, 3.15], [7.62, 1.6, 7.31], [2.54, 1.28, 2.16], [10.25, 6.37, 4.47], [1.42, 1.81, 5.52], [0.19, 10.47, 0.75], [2.94, 7.04, 1.69], [8.88, 0.05, 9.61], [8.37, 8.87, 6.5], [9.57, 2.75, 4.3], [2.17, 4.2, 3.41], [5.79, 10.28, 8.57], [7.65, 10.5, 3.01], [8.45, 2.23, 1.23], [4.61, 2.66, 7.69], [1.81, 4.91, 7.1], [3.1, 3.68, 10.52], [5.46, 1.3, 0.33]], "O": [[8.76, 9.87, 4.8], [4.81, 4.95, 10.6], [10.46, 1.12, 5.28], [7.22, 8.7, 2.15], [9.72, 9.78, 2.18], [5.2, 3.88, 6.24], [4.37, 4.16, 3.51], [0.06, 8.36, 4.36], [6.6, 3.05, 0.74], [4.2, 0.02, 1.68], [3.41, 6.28, 6.81], [2.61, 4.03, 5.49], [9.07, 4.79, 8.2], [6.15, 5.78, 8.24], [8.27, 7.64, 8.31], [8.0, 10.49, 7.79], [8.67, 6.98, 3.37], [6.88, 5.2, 2.36], [8.92, 6.97, 6.08], [2.86, 6.22, 3.89], [0.53, 8.52, 0.56], [9.65, 0.8, 0.32], [10.37, 8.85, 7.36], [7.01, 0.63, 1.46], [3.26, 4.19, 8.48], [2.16, 10.86, 0.3], [2.75, 2.0, 3.92], [0.5, 5.56, 3.01], [1.38, 2.95, 1.82], [9.34, 1.72, 8.42], [4.75, 10.6, 10.35], [1.52, 10.73, 4.88], [2.94, 4.89, 1.47], [8.35, 9.22, 10.41], [3.93, 9.92, 8.1], [6.05, 8.41, 9.31], [7.99, 2.52, 5.65], [9.25, 4.66, 4.9], [6.67, 3.08, 8.21], [3.1, 1.34, 6.88], [10.88, 10.37, 9.48], [10.31, 7.01, 9.9], [7.55, 6.75, 10.78], [6.28, 9.15, 6.47], [0.53, 5.22, 8.62], [3.91, 10.12, 5.6], [3.98, 2.55, 1.15], [0.76, 3.01, 7.19], [8.85, 1.2, 3.09], [0.52, 3.22, 4.35], [0.73, 0.35, 2.45], [1.15, 3.17, 10.17], [5.69, 0.91, 7.26], [1.57, 10.35, 7.36], [6.94, 0.74, 9.75], [9.49, 3.51, 2.34], [6.16, 10.69, 4.28], [6.21, 6.07, 4.95], [9.35, 3.37, 10.67], [1.87, 6.43, 10.88], [4.88, 6.62, 1.96], [4.39, 2.26, 9.7], [3.57, 8.49, 0.38], [5.12, 8.26, 4.21], [2.36, 8.62, 2.75], [0.44, 6.19, 6.24], [1.39, 8.25, 8.96]], "Si": [[3.62, 10.07, 0.43], [0.56, 9.49, 8.27], [0.81, 7.49, 10.31], [7.56, 7.95, 9.72], [5.38, 9.55, 5.13], [3.13, 10.68, 6.95]]}}, "density": {"method": "The volume that VASP's r²SCAN+rVV10 gave after the learned potential's quench.", "known_error": "It was 4% from the measured density (root mean square) in 45 oxide glasses and dense films.", "g_per_cm3": 8.26}, "thermal_conductivity": {"method": "Calculated by the harmonic theory of Allen and Feldman, in r²SCAN+rVV10 without spin, by our plane-wave PAW DFT code. That relaxed the cell's atoms again at its volume, to 0.003 eV/Å, and found its force constants by perturbation theory, at 500 eV and Γ. They were interpolated to 4×4×4 wavevectors, with the long-ranged forces of the Born charges. A mode's diffusivity sums its couplings to the others by the heat flux, and we gave that sum's delta function a Gaussian's standard deviation of 1.1 meV, which is four spacings of the lower half of the modes. The modes have Bose–Einstein statistics, and the structure is frozen at every temperature. Anharmonicity, the long free paths of sound waves, any electrons' heat and a film's interfaces are left out.", "known_error": "It usually reads low, and it failed its check on films. For about 55 bulk oxide glasses at room temperature, it gave a median 0.8 of the measured value, and 0.65 to 1.1 for eight in ten. About a quarter of those were measured as diffusivities, which we multiplied by our own heat capacities. For 19 oxide and nitride films the median was 0.8 too, but that range was 0.5 to 1.6, and it predicted the changes between one laboratory's films no better than assuming none. In–Zn and In–Ga–Zn oxides read 0.45 to 0.75, and no oxide of Hf or Zr could be checked. Other temperatures are nearly unchecked, and the cold values can be much lower still, as Si₃N₄'s was at 100 K.", "at_300_k_w_per_m_k": 0.711, "along_x_y_and_z_at_300_k_w_per_m_k": [0.758, 0.643, 0.732], "by_temperature_w_per_m_k": {"100 K": 0.345, "150 K": 0.481, "200 K": 0.584, "250 K": 0.658, "300 K": 0.711, "400 K": 0.778, "500 K": 0.815, "600 K": 0.837}}, "dielectric_response": {"method": "Perturbation theory in r²SCAN+rVV10 by our DFT code, on a shifted 2×2×2 mesh, with the ions' part from the harmonic modes at Γ. One soft mode can dominate that part in a cell.", "known_error": "These weren't themselves checked against measurements. In 356 oxide cells both constants were a median 2% above those of a method in VASP, whose static constant erred by about 25% against measured oxides. That one was 1.6 to 1.8 times too high for five of nine films with much La or Zr, and only 0.4 to 0.6 of the four highest measured constants, those of Nb₂O₅, SrTa₂O₆, LaLuO₃ and a bismuth borate.", "electronic_dielectric_constant": 4.21, "static_dielectric_constant": 20.1, "mean_born_charges_e": {"Bi": 4.31, "Hf": 4.93, "O": -2.4, "Si": 3.6}}, "run_times": ["r²SCAN+rVV10 relaxation, perturbation theory with a field and Allen–Feldman sums in our DFT code (102 atoms): 941 s on 16 vCPUs (AMD EPYC)."]}